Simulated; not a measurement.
{"formula": "ZnBeS2", "space_group": "Pna2_1", "property": "spin–orbit splittings at the band edges", "method": {"name": "r²SCAN with spin–orbit coupling", "program": "dft", "known_error": "In our tests on 11 semiconductors with no atom heavier than tellurium, r²SCAN's split-off energies were typically 5% under the measured ones (in Carrier and Wei, arXiv:cond-mat/0403409), while its gaps are usually too narrow, and its spin splittings have had only one test against measurement (Sakano et al., arXiv:1205.3005)."}, "notes": ["The bands, and so the gap, were made self-consistent with spin–orbit coupling, with no atom moved.", "Coordinates of k are in the reciprocal axes of the conventional cell.", "The remaining notes are on the crystal's structure and ground state.", "The gap in r²SCAN is typically 20 to 30% too narrow, by our tests."], "values": {"r²SCAN_gap_without_the_coupling_eV": 4.03, "r²SCAN_gap_with_the_coupling_eV": 4.01, "valence_top_at": "Γ", "conduction_bottom_at": "near k = (0, 0, 0.38)", "valence_split_off_energy_eV": 0.075, "valence_spin_splitting_meV": 0, "valence_spin_splitting_coefficient_α_eV_Å": "under 0.05", "conduction_spin_splitting_meV": 0}, "structure": {"cell": {"a": 6.238, "b": 7.251, "c": 5.95}, "sites": [["Zn", "4a", 0.0877, 0.1239, 0], ["Be", "4a", 0.077, 0.6255, 0.0015], ["S", "4a", 0.0669, 0.6096, 0.6447], ["S", "4a", 0.0988, 0.1404, 0.6093]], "relaxed_in": "r²SCAN", "starting_structure": "a calculated one from the Alexandria database"}, "ground_state": {"method": "r²SCAN", "program": "dft", "energy_above_hull_meV_per_atom": 14, "magnetic_order": "none"}, "notes_on_the_results": {"notes": ["Without the coupling, the valence edge at Γ has three levels within 124 meV. With it, the second pair of levels there lies 39 meV lower than the first, and the third 157 meV lower. That fits one threefold level which the crystal field has split, with a split-off energy of 75 meV, though the levels' orbitals weren't examined.", "Without the coupling, the conduction edge isn't a threefold level that lies clear of the other bands, so it gets no split-off energy.", "Spins at the valence edge: the band's two branches lie within 1 meV of each other. Near Γ they have no splitting that is linear in k, or one with a coefficient under 0.05 eV Å.", "Spins at the conduction edge: the band's two branches lie within 1 meV of each other. The edge lies 0.132 Å⁻¹ from the zone-boundary point k = (0, 0, 0.5), where time reversal makes them meet, and 187 meV lower than the band there. That is more than the splitting, so the edge has been moved by something else, and no linear coefficient describes it."]}, "run_times": {"this_property": ["r²SCAN+SOC single point with band energies (16 atoms, 36 k-points, with a search for the band edges over many further k-points): 54 s on 16 vCPUs (AMD EPYC)."]}}